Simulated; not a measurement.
{"formula": "NaBa4Sb3O12", "space_group": "Im-3m", "property": "effective masses", "method": {"name": "r²SCAN without spin–orbit coupling or phonons, as the bare bands' conductivity masses, averaged over each edge's carriers at 300 K", "program": "The DFT code and BoltzTraP2 26.3.1", "known_error": "In our tests against HSE06 with spin–orbit coupling, r²SCAN's mean masses were 8% off for the electrons of 12 semiconductors and 13% off for the holes of nine, which were mostly too light."}, "notes": ["The distance to the next band is the least at one k-point, among the states within 0.1 eV of the edge.", "The calculated cell is nearly 4 copies of a smaller one. That folds the bands, so the next band can be the same one, brought from another wavevector.", "The remaining notes are on the crystal's structure and ground state.", "The gap in r²SCAN is typically 20 to 30% too narrow, by our tests."], "structure": {"cell": {"a": 8.3}, "sites": [["Na", "2a", 0, 0, 0], ["Ba", "8c", 0.25, 0.25, 0.25], ["Sb", "6b", 0, 0.5, 0.5], ["O", "12d", 0.25, 0, 0.5], ["O", "12e", 0.2724, 0, 0]], "relaxed_in": "r²SCAN", "starting_structure": "a measured one from the Crystallography Open Database"}, "values": {"electron_mass_mₑ": 0.38, "electron_density_of_states_mass_mₑ": 0.37, "effective_density_of_conduction_states_at_300_K_per_cm3": 5.7e+18, "distance_to_the_next_conduction_band_eV": 2.94, "hole_mass_mₑ": 2.3, "hole_density_of_states_mass_mₑ": 6.7, "effective_density_of_valence_states_at_300_K_per_cm3": 4.3e+20, "distance_to_the_next_valence_band_eV": 0.0}, "ground_state": {"method": "r²SCAN", "program": "dft", "energy_above_hull_meV_per_atom": 0, "magnetic_order": "none"}, "notes_on_the_results": {"notes": ["Three bands meet at the valence top."]}, "run_times": {"this_property": ["r²SCAN single point with band energies, 2 runs (20 atoms, 32 k-points): 12 s (bands at 16 k-points) and 13 s (bands at 11 k-points) on 4 vCPUs (AMD EPYC).", "r²SCAN single point with band energies, 4 runs (20 atoms, 32 k-points): from 11 s (bands at 88 k-points) to 36 s (bands at 320 k-points) on 16 vCPUs (AMD EPYC), summing to 84 s.", "BoltzTraP2, band interpolation and Boltzmann transport (20 atoms, 7 bands, 238 irreducible k-points): 11 s on 4 vCPUs (AMD EPYC).", "Together these used 25 vCPU-minutes."]}}